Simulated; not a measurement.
{"formula": "Y4GaSbS9", "space_group": "Aea2", "property": "orbital make-up of the electronic states", "method": {"name": "r²SCAN, with Löwdin's projections of the states", "program": "our DFT code", "known_error": "In our tests on 61 crystals, our DFT code and VASP agreed within 0.05 eV on a centre and 1 point on a share nine times in ten, but another choice of orbitals often changes a share by 10 to 60% of itself, and typically moves a centre by 0.1 eV, or by 0.3 for an early metal's d and 0.7 for a metal's p."}, "notes": ["Our DFT code projects the states on free atoms' orbitals, made orthogonal by Löwdin's method, and our own script averages over energy, so counts and shares are approximate.", "A shell's centre is the mean energy of the middle 80% of its filled states, over all its element's atoms, and its marks are the means around their 10% and 90% points. Its count includes its share of the bonds, so a formally empty shell has one too.", "Energies are from the valence-band top, and states are counted down to −17 eV. A shell may have gaps between its marks, so its centre is a mean and needn't be a level. Weight in a distant band can pull a mark far out, and the centre too.", "The shares of the highest filled and the lowest empty state are means over any states that are degenerate with them. Those within 0.3 eV can differ, since a flatter band nearby can outweigh that state.", "The rest of the states lies in shells that aren't named, such as most elements' outer s, or in no orbital, as between the atoms. Most metals' empty p shells aren't projected on, so their neighbours' counts and shares take in part of that weight.", "The d shell of Y is wide enough to take in part of the neighbours' states, so its weight in the filled states can be too high.", "These states are calculated without spin–orbit coupling, which would split Sb 5p.", "The remaining notes are on the crystal's structure and ground state.", "The gap in r²SCAN is typically 20 to 30% too narrow, by our tests."], "structure": {"cell": {"a": 13.515, "b": 13.885, "c": 14.133}, "sites": [["Y", "8b", 0.0992, 0.1713, 0], ["Y", "8b", 0.104, 0.1096, 0.453], ["Y", "8b", 0.1868, 0.1658, 0.7187], ["Y", "8b", 0.1891, 0.3902, 0.4917], ["Ga", "8b", 0.0901, 0.3946, 0.227], ["Sb", "8b", 0.1143, 0.4209, 0.7633], ["S", "4a", 0, 0, 0.0079], ["S", "4a", 0, 0, 0.6344], ["S", "8b", 0.0141, 0.1926, 0.8192], ["S", "8b", 0.0699, 0.2543, 0.5744], ["S", "8b", 0.0817, 0.0943, 0.2567], ["S", "8b", 0.0994, 0.4099, 0.936], ["S", "8b", 0.1881, 0.3005, 0.1321], ["S", "8b", 0.1969, 0.4862, 0.3154], ["S", "8b", 0.2446, 0.232, 0.3872], ["S", "8b", 0.2464, 0.0579, 0.0709]], "relaxed_in": "r²SCAN", "starting_structure": "a measured one from the Crystallography Open Database"}, "values": {"filled_shells": {"Y 4d": {"electrons_per_atom": 1.7, "centre_eV": null, "lower_mark_eV": null, "upper_mark_eV": -0.9}, "Ga 4s": {"electrons_per_atom": 0.9, "centre_eV": -7.49, "lower_mark_eV": -13.0, "upper_mark_eV": -4.3}, "Ga 4p": {"electrons_per_atom": 1.7, "centre_eV": null, "lower_mark_eV": null, "upper_mark_eV": -1.8}, "Sb 5s": {"electrons_per_atom": 1.8, "centre_eV": -7.95, "lower_mark_eV": -13.6, "upper_mark_eV": -1.3}, "Sb 5p": {"electrons_per_atom": 2.4, "centre_eV": null, "lower_mark_eV": null, "upper_mark_eV": -0.9}, "S 3p": {"electrons_per_atom": 4.7, "centre_eV": -2.02, "lower_mark_eV": -4.1, "upper_mark_eV": -0.5}}, "shares_within_0.3_eV_of_the_valence_band_top_percent": {"S 3p": 87, "Y 4d": 5, "Sb 5p": 3, "Sb 5s": 2, "the rest": 2}, "shares_within_0.3_eV_of_the_conduction_band_bottom_percent": {"Y 4d": 47, "Sb 5p": 20, "S 3p": 15, "Ga 4s": 3, "Ga 4p": 1, "Sb 5s": 1, "the rest": 12}, "shares_of_the_highest_filled_state_percent": {"S 3p": 85, "Y 4d": 6, "Sb 5p": 4, "Sb 5s": 3, "the rest": 2}, "shares_of_the_lowest_empty_state_percent": {"Y 4d": 53, "S 3p": 12, "Ga 4s": 11, "Sb 5p": 10, "Sb 5s": 2, "Ga 4p": 1, "the rest": 11}}, "ground_state": {"method": "r²SCAN", "program": "our DFT code", "energy_above_hull_meV_per_atom": 0, "magnetic_order": "none"}, "notes_on_the_results": {"notes": ["Part of Y 4d lies far down, among the s bands, which pull its lower mark down to −11.5 eV, and can pull its centre too, which comes out at −3.27 eV, so neither is given as a value.", "Part of Ga 4p lies far down, among the s bands, which pull its lower mark down to −12.2 eV, and can pull its centre too, which comes out at −6.09 eV, so neither is given as a value.", "Part of Sb 5p lies far down, among the s bands, which pull its lower mark down to −11.7 eV, and can pull its centre too, which comes out at −3.99 eV, so neither is given as a value."]}, "run_times": {"this_property": ["Our DFT code, r²SCAN single point with density of states (60 atoms, 3×3×3 k-mesh, 144-point k-mesh for the density of states): 10 min on 16 vCPUs (AMD EPYC)."]}}